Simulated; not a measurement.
{"formula": "CaPt3Ge2", "space_group": "C2/m", "property": "Bader charges", "method": {"name": "r²SCAN, with Bader's analysis of the density", "program": "our DFT code", "known_error": "In our tests on over 100 crystals, our DFT code's and VASP's mean charges of an element differed by 0.01 e in the median, and by about 0.3 e at most, in perchlorates, where our DFT code's match a calculation with all the electrons."}, "notes": ["Sites are numbered by element in the order of the structure's list, and are given only where an element's atoms differ by 0.05 e or more.", "A Bader charge is not an oxidation state: in a salt it's usually smaller, and in an alloy it also counts how the atoms share the space.", "Our own script averages the atoms' charges, and gives any maximum of the density on a bond between two like atoms of a non-metal or metalloid to those atoms.", "Electrons between the atoms, as in an electride, count as an atom's unless the density has a maximum there.", "The values leave out spin–orbit coupling."], "values": {"mean_charges_e": {"Ca": 1.45, "Pt": -0.76, "Ge": 0.41}, "charges_of_unlike_sites_e": {"Pt1": -0.68, "Pt2": -0.68, "Pt3": -0.74, "Pt4": -0.89, "Pt5": -0.75, "Ge1": 0.43, "Ge2": 0.48, "Ge3": 0.32}, "mean_basin_volumes_Å3": {"Ca": 13.0, "Pt": 21.3, "Ge": 14.9}}, "structure": {"cell": {"a": 16.507, "b": 4.032, "c": 10, "beta": 105.93}, "sites": [["Ca", "2a", 0, 0, 0], ["Ca", "4i", 0.1588, 0, 0.7022], ["Pt", "2d", 0, 0.5, 0.5], ["Pt", "4i", 0.0377, 0, 0.3246], ["Pt", "4i", 0.2193, 0, 0.393], ["Pt", "4i", 0.3251, 0, 0.0459], ["Pt", "4i", 0.3794, 0, 0.8009], ["Ge", "4i", 0.1971, 0, 0.1301], ["Ge", "4i", 0.3614, 0, 0.5446], ["Ge", "4i", 0.4609, 0, 0.2205]], "relaxed_in": "r²SCAN", "starting_structure": "a calculated one from the Alexandria database"}, "ground_state": {"method": "r²SCAN", "program": "our DFT code", "energy_above_hull_meV_per_atom": 0, "magnetic_order": "none"}, "run_times": {"this_property": ["Our DFT code, r²SCAN single point with Bader charges (18 atoms, 288 k-points): 44 s on 16 vCPUs (Intel Xeon)."]}}